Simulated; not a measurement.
{"formula": "K3Y(PO4)2", "space_group": "P-3m1", "property": "effective masses", "method": {"name": "r²SCAN without spin–orbit coupling or phonons, as the bare bands' conductivity masses, averaged over each edge's carriers at 300 K", "program": "The DFT code and BoltzTraP2 26.3.1", "known_error": "We have no test on bands as narrow as its holes', whose masses depend strongly on the functional, and whose real carriers often hop as small polarons, while in our tests the electrons' masses of 12 semiconductors were 8% off HSE06's."}, "notes": ["A carrier's mass is the harmonic mean over directions.", "The distance to the next band is the least at one k-point, among the states within 0.1 eV of the edge.", "The remaining notes are on the crystal's structure and ground state.", "The gap in r²SCAN is typically 20 to 30% too narrow, by our tests."], "values": {"electron_mass_mₑ": 0.51, "electron_masses_by_direction_mₑ": {"in the ab plane": 0.52, "along c": 0.5}, "electron_density_of_states_mass_mₑ": 0.5, "effective_density_of_conduction_states_at_300_K_per_cm3": 9e+18, "conduction_bottom_at": "Γ", "distance_to_the_next_conduction_band_eV": 0.11, "hole_mass_mₑ": 7.3, "hole_masses_by_direction_mₑ": {"in the ab plane": 8.7, "along c": 5.4}, "hole_density_of_states_mass_mₑ": 15, "effective_density_of_valence_states_at_300_K_per_cm3": 1.4e+21, "valence_top_at": "A", "distance_to_the_next_valence_band_eV": 0.0}, "structure": {"cell": {"a": 5.657, "c": 7.562}, "sites": [["K", "1a", 0, 0, 0], ["K", "2d", "1/3", "2/3", 0.2819], ["Y", "1b", 0, 0, 0.5], ["P", "2d", "1/3", "2/3", 0.7476], ["O", "2d", "1/3", "2/3", 0.9461], ["O", "6i", 0.1853, 0.8147, 0.6724]], "relaxed_in": "r²SCAN", "starting_structure": "a calculated one, made by putting other elements into a structure from the Materials Project or the Crystallography Open Database and relaxing it with the learned potential PET-OMat"}, "ground_state": {"method": "r²SCAN", "program": "dft", "energy_above_hull_meV_per_atom": 21, "magnetic_order": "none"}, "notes_on_the_results": {"notes": ["Two bands meet at the valence top, to within 5 meV.", "The remaining notes are on the crystal's structure and ground state.", "The crystal lies 21 meV per atom above another structure of this formula, one built by analogy with a form of K₃HoP₂O₈, in space group P2_1/m."]}, "run_times": {"this_property": ["r²SCAN single point with band energies, 2 runs (14 atoms, 48 k-points): 6 s (bands at 1 k-point) and 11 s (bands at 38 k-points) on 4 vCPUs (AMD EPYC).", "r²SCAN single point with band energies, 4 runs (14 atoms, 48 k-points): from 7 s (bands at 138 k-points) to 12 s (bands at 320 k-points) on 16 vCPUs (AMD EPYC), summing to 37 s.", "BoltzTraP2, band interpolation and Boltzmann transport (14 atoms, 9 bands, 369 irreducible k-points): 6 s on 4 vCPUs (Intel Xeon).", "Together these used 11 vCPU-minutes."]}}